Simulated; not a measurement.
{"formula": "Hg2ZnS3", "space_group": "Cmc2_1", "property": "point defect", "of": {"defect": "S on Hg's site"}, "method": {"name": "HSE06 supercell at one k-point, with the atoms held where r²SCAN left them after a search in PBEsol, and corrected for its size", "program": "VASP 6.6.1, with our DFT code for the band gap and the permittivities, and pydefect 0.10.1 for the correction", "known_error": "This sort of defect wasn't checked systematically, but donors' levels deeper than 0.1 eV were 0.3 eV from measured ones on average, and anion vacancies' 0.5 eV."}, "notes": ["Charges from +4 to 0 were calculated, in a supercell of 48 atoms whose images lie 9.7 Å apart. There, at one mean-value k-point, away from Γ, VASP relaxed 18 defect structures with PBEsol, and then, with r²SCAN, the best at each charge that the defect held. A relaxation stops, often at its first step in the second functional, once it is predicted to gain under 4 meV more in the first or 8 meV in the second, and that gain is counted. One that runs out of steps may have up to 50 meV left. The size correction (after Kumagai and Oba) uses a static permittivity of 15.1 to 16.4 by axis.", "Only the nearest neighbours are listed, so longer bonds may be left out."], "caution": "Some of these results are doubtful; see the notes after them.", "structure": {"cell": {"a": 12.163, "b": 7.035, "c": 6.626}, "sites": [["Hg", "8b", 0.1621, 0.1712, 0], ["Zn", "4a", 0, 0.3397, 0.4985], ["S", "4a", 0, 0.3579, 0.8524], ["S", "8b", 0.1558, 0.1774, 0.3876]], "relaxed_in": "r²SCAN", "starting_structure": "a calculated one from the Alexandria database"}, "values": {"host_band_gap_eV": 1.26, "stable_charges": [2, 1, 0], "further_charges_may_be_stable": true, "transition_levels": [{"charges": "+2/+1", "above_valence_band_eV": 0.16, "below_conduction_band_eV": 1.1}, {"charges": "+1/0", "above_valence_band_eV": 0.52, "below_conduction_band_eV": 0.74}]}, "ground_state": {"method": "r²SCAN", "program": "our DFT code", "energy_above_hull_meV_per_atom": 27, "magnetic_order": "none"}, "notes_on_the_results": {"notes": ["VASP then ran HSE06 on three of the defect's structures and on the perfect cell, with the atoms held. Those are the states that were stable in r²SCAN or might become so, and the hybrid hasn't tested any other charge. The valence-band top is the perfect cell's highest level, moved by r²SCAN's step from its k-point to the true top, and the gap of 1.3 eV is HSE06's by our DFT code. These values leave out spin–orbit coupling, which narrows the ground state's gap by 0.02 eV.", "As the Fermi level rises through the gap, the defect's charge goes from +2 to +1, then 0. (+2/+1) lies 0.16 eV above the valence-band top and 1.10 eV below the conduction-band bottom. (+1/0) lies 0.52 eV above the valence-band top and 0.74 eV below the conduction-band bottom. No negative state was found to be stable in the gap.", "Counting from the valence-band top, the study from r²SCAN's energies, in the same gap, has (+2/+1) at 0.23 eV; (+1/0) at 0.55 eV.", "At a charge of +2, it has 3 S at 2.01 to 2.74 Å, where Hg had 4 S at 2.57 Å (of which 1 S is now 2.93 Å away), and lies 0.4 Å off the site. At a charge of +1, with one unpaired electron and 40% of the atoms' spin on one S, it has 2 S at 2.02 to 2.09 Å, where Hg had 4 S at 2.57 Å (of which 2 S are now 2.98 to 3.06 Å away), and lies 0.6 Å off the site. At a charge of 0, it has 2 S at 2.12 Å, where Hg had 4 S at 2.57 Å (of which 2 S are now 2.92 to 3.31 Å away), and lies 0.9 Å off the site.", "No run was made at a negative charge, since the search stops where PBEsol shows no level of the defect's own for more electrons, so such a state isn't ruled out. That near the valence-band top, and at so high a charge, (+2/+1) may not lie in the gap at all, given the error of the correction for the cell's size.", "The remaining notes are on the crystal's structure and ground state.", "Without spin–orbit coupling, a narrow gap in r²SCAN of a compound of Sb, Te, Hg or Tl can be too wide as well as too narrow."]}, "run_times": {"this_property": ["Our DFT code, r²SCAN single point (12 atoms, 36 k-points): 11 s on 4 vCPUs (AMD EPYC).", "Our DFT code, HSE06 single point (12 atoms, 64 k-points): 1.7 min on 16 vCPUs (AMD EPYC).", "Our DFT code, r²SCAN single point with band energies (12 atoms, 64 k-points, bands at 4 k-points): 15 s on 4 vCPUs (AMD EPYC).", "Our DFT code, r²SCAN DFPT Γ-point phonons, permittivity and Born charges with their ground state (12 atoms, 126 k-points, further k-points of its own for the field's response): 1.8 min on 16 vCPUs (AMD EPYC).", "pydefect, finite-size charge corrections, 17 runs: 1 to 3 s each on 4 vCPUs, summing to 35 s.", "Its runs, timed or not, include those on the perfect crystal, and the semilocal search for the defect's structures."]}}